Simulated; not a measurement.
{"formula": "PrGdV2O8", "space_group": "I-4m2", "property": "band gap", "method": {"name": "HSE06, without phonons or spin–orbit coupling", "program": "our DFT code"}, "notes": ["Real 4f levels can lie within the gap, and absorb light below it.", "HSE06 with spin–orbit coupling isn't set up here for magnets.", "The remaining notes are on the crystal's structure and ground state.", "Pr is calculated as trivalent, with its 4f electrons held in the core, so their moment and levels are left out. Its PAW file is pslibrary's, regenerated with an added f projector that was set by agreement with VASP.", "Pr's filled 4f level can really lie above the anions' bands, and narrow the gap greatly. Pr₂O₃'s measured optical gap is 3.9 eV (quoted by Boust et al., arXiv:2110.00400), while in our test HSE06 gave 5.3 with Pr's 4f shell frozen.", "r²SCAN can choose the wrong magnetic order, or give one to a crystal that really has none."], "caution": "The crystal's structure or ground state is in some doubt; see the notes after the results.", "values": {"band_gap_eV": 4.49, "gap_type": "direct", "valence_top_at": "Γ", "conduction_bottom_at": "Γ", "least_direct_gap_eV": 4.49, "band_gap_with_spin_orbit_eV": null}, "structure": {"cell": {"a": 7.319, "c": 6.407}, "sites": [["Pr", "2a", 0, 0, 0], ["Gd", "2c", 0, 0.5, 0.25], ["V", "2b", 0, 0, 0.5], ["V", "2d", 0, 0.5, 0.75], ["O", "8i", 0.1829, 0, 0.6666], ["O", "8i", 0.3225, 0, 0.0772]], "relaxed_in": "r²SCAN", "starting_structure": "a guess, made by putting other elements into another crystal's structure, and relaxing or resizing it with learned potentials"}, "ground_state": {"method": "r²SCAN", "program": "our DFT code", "energy_above_hull_meV_per_atom": 6, "band_gap_eV": 3.35, "magnetic_order_without_the_4f_moments_of_Pr": "ferromagnetic", "kind_of_order_is_decided_in_this_method": false}, "notes_on_the_results": {"notes": ["Both edges belong to the majority spin.", "The remaining notes are on the crystal's structure and ground state.", "The magnetic order is undecided, since the lowest states are too close to rank with confidence."], "on_the_method": {"known_error": "In our tests on 35 oxides of early transition metals to which it gave over 4 eV, HSE06's gap was always wider than the measured one, mostly an edge of absorption, by 1.0 eV on average."}}, "run_times": {"this_property": ["Our DFT code, HSE06 single point with band energies (12 atoms, 3×3×3 k-mesh, bands at 4 k-points, spin-polarised): 42 s on 16 vCPUs (AMD EPYC)."]}}